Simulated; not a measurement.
{"formula": "La5SbTe4", "space_group": "I4/mmm", "property": "plasma frequency and Fermi velocity", "method": {"name": "r²SCAN+rVV10", "program": "The DFT code and BoltzTraP2 26.3.1", "known_error": "In our tests on 28 metals, its plasma frequencies missed the measured ones by 13% in the median and were mostly too high, most of all in the magnets Fe and FeSn, at 1.7 and 2.6 times the measured."}, "notes": ["BoltzTraP2 interpolated the bands from 2990 irreducible k-points. The sums over the Fermi surface are at 300 K, without spin–orbit coupling. The plasma frequency is Drude's, unscreened. All electrons are taken to have one mean free path λ, which isn't calculated. Correlations that make electrons heavier are left out."], "values": {"plasma_frequency_eV": 4.29, "rms_fermi_velocity_1e5_m_per_s": 6.45, "resistivity_times_mean_free_path_1e-16_ohm_m2": 17.8, "lowest_plasma_frequency_eV": 3.96, "highest_plasma_frequency_eV": 4.44, "resistivity_times_mean_free_path_along_best_axis_1e-16_ohm_m2": 16.5, "resistivity_times_mean_free_path_along_worst_axis_1e-16_ohm_m2": 21.3}, "structure": {"cell": {"a": 4.575, "c": 32.423}, "sites": [["La", "2a", 0, 0, 0], ["La", "4e", 0, 0, 0.2011], ["La", "4e", 0, 0, 0.4014], ["Sb", "2b", 0, 0, 0.5], ["Te", "4e", 0, 0, 0.1006], ["Te", "4e", 0, 0, 0.3008]], "relaxed_in": "r²SCAN+rVV10", "starting_structure": "a calculated one from the Alexandria database"}, "ground_state": {"method": "r²SCAN+rVV10", "program": "dft", "energy_above_hull_meV_per_atom": 6, "magnetic_order": "none"}, "notes_on_the_results": {"notes": ["The plasma frequency is 4.44 eV in the ab plane and 3.96 along c, with a root mean square of 4.29. On their own k-mesh, these sums have 0.57 states per eV and atom at the Fermi level.", "The resistivity times λ is 16.5 × 10⁻¹⁶ Ω m² in the ab plane and 21.3 along c, with a harmonic mean of 17.8."]}, "run_times": {"this_property": ["r²SCAN+rVV10 single point with band energies, 12 runs (10 atoms, 144 k-points): from 10 s (bands at 30 k-points) to 1.9 min (bands at 1,495 k-points) on 16 vCPUs (AMD EPYC), summing to 9.3 min.", "BoltzTraP2, band interpolation and Boltzmann transport, 6 runs (10 atoms): from 3 s (7 bands, 30 irreducible k-points) to 94 s (8 bands, 2,990 irreducible k-points) on 4 vCPUs, summing to 2.2 min.", "Together these used 2.6 vCPU-hours."]}}